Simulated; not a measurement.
{"film": "amorphous InGaZnO₄ of low density (5.53 g/cm³)", "defect": "one H in an oxygen vacancy", "method": "Plane-wave PAW DFT in VASP 6.6.1, with the potentials In_d, Ga_d_GW, Zn, O and H, at 450 eV, in a periodic amorphous cell of about 72 metal atoms, made self-consistent at the one k-point (¼, ¼, ¼). Each run begins with a rough one in PBEsol, which in a charged cell gives a BRMIX warning, as it starts from neutral atoms. Every run is a single point at a structure that r²SCAN relaxed in our DFT code, in a cell that a learned potential had quenched. A defect's structure is a minimum from a search about one site. It needn't be the lowest there, nor its charge the stable one. The cell has one defect for about 100 O, and a uniform background cancels any charge. Its O are matched to the perfect film's by the least movement, which also names any vacant site, and a distance from the defect is from the nearest of that site and its H. r²SCAN and LAK are meta-GGAs, and HSE06 is a screened hybrid. A hyperfine coupling, as ESR or ENDOR sees it, is between the cell's one unpaired electron and a nucleus, with the atoms at rest, scalar relativity and no spin–orbit coupling. It has an isotropic (Fermi contact) part and a dipolar one, and its principal values include both. The core's polarisation is included for O, and left out for the metals. The nuclear g-factors are 5.586 for ¹H, −0.758 for ¹⁷O, 1.231 for ¹¹⁵In, 1.344 for ⁶⁹Ga and 0.350 for ⁶⁷Zn, from PySCF's table. An atom's spin is that within its own sphere, so the atoms' spins add up to less than one, and H's small sphere holds only about 37% of a neutral H atom's. The spread is the share of the atoms over which the spin lies, by the participation ratio of their spins' sizes. The pattern's standard deviation is that in field of all the ESR lines together, resolved splittings included, from the couplings of all the cell's In, Ga and H, taken as those isotopes, over all directions, at a g of 2 and in a much greater field. It isn't one line's width, and where one nucleus gives most of it, ESR may see separate lines. In, Ga and Zn count as bonded to O within 2.65, 2.35 and 2.5 Å, and to H within 2.45, 2.2 and 2.25, and H to O within 1.3.", "film's_making": "The film is modelled by 8 cubic, periodic and stoichiometric cells of 168 atoms, with no surface and no hydrogen of their own. A learned potential cooled each from a melt, at 10 K/ps from 1,900 to 700 K, in a swollen box that it then released, which left it less dense, with wider voids. r²SCAN relaxed the cells to zero pressure, though a cube keeps a shear stress of about 1 GPa, and aged them: it put a vacancy (neutral, and +2) or a proton at each O, or a hydride beside each metal atom, relaxed, undid that and relaxed again, and kept any form that was over 0.04 eV lower with no O–O or metal–metal bond. A wider search can still find lower ones. A sputtered or ALD film isn't made so, and its structure may differ.", "known_errors": "Such a form is almost never the stable one, and many sites have none. Of about 2,100, 99% lay over the mean of the two neighbouring charges in HSE06, and a neutral H atom by 1.7 to 3.2 eV. In eight small radicals in r²SCAN, each element's largest principal values were on average within 3% of those of PySCF with all electrons. In another, whose spin lies in a p orbital of O, r²SCAN's isotropic part there was 50% too large, and HSE06's 4%. At a Zn with spin in its d shell, the core's term that is left out can exceed the isotropic coupling. In six defects' cells in r²SCAN, four k-points moved the largest isotropic coupling by at most 3%, though in three the gap closed, so a larger cell, which wasn't tried, might not hold the electron so. LAK's and HSE06's values are at r²SCAN's structure, and would differ at their own. No second code has repeated a film.", "lab_check": "Against the largest principal values at ten nuclei, of interstitial Zn in ZnSe, H in CaF₂, muonium in MgO and the radicals ZnH, GaO and InO, HSE06's median miss was 5%, with eight within 30%, which passes our bars of 15% and three quarters. r²SCAN's was 5%, and LAK's 6%. But the only Ga and In among them, in GaO and InO, were 46 and 68% too small in HSE06, 30 and 44% in r²SCAN, and 10 and 12% in LAK. We found no measured coupling of a vacancy, or in a film.", "series": "Hyperfine couplings: single H atoms in oxygen vacancies in amorphous InGaZnO₄ of low density (5.53 g/cm³)", "cell": {"name": "cell 3, site 93", "atoms_with_no_defect": "In24 Ga24 Zn24 O96", "side_Å": 13.13, "film's_density_g/cm³": 5.53}, "charge": "0", "hydrogen_is": "H on metal", "metals_about_the_vacant_site_in_the_perfect_film": "InZn2", "atoms_within_4_Å_of_the_defect_or_described_below,_by_their_numbers_in_this_cell,_xyz_in_Å": "the vacant site: -1.11 -0.57 -0.73; H 167: 0.00 0.00 0.00; Zn 62: -0.90 0.68 -1.17; Zn 50: 0.77 -1.44 -0.44; In 20: -3.18 -0.93 -0.97; O 104: 0.06 -2.33 -1.98; O 138: -2.43 0.50 -2.82; O 113: 2.50 1.12 0.22; O 131: -0.93 -1.02 2.48; O 162: 0.50 0.57 -2.80; Zn 59: 2.06 1.08 -1.75; O 130: 0.94 -2.55 1.06; O 141: -3.20 -2.34 0.51; O 94: 2.61 -0.98 -1.46; Ga 42: 0.48 -1.22 -3.37; Ga 44: 0.80 -1.64 2.64; O 155: -1.27 2.57 -1.46; Zn 54: 2.31 1.44 2.15; O 135: -4.07 1.31 -0.41; O 99: 1.77 -0.14 3.08; O 81: -3.65 -2.37 -2.52; Ga 31: 3.59 -0.44 0.05; Zn 49: -1.70 0.40 3.49; O 154: -0.92 -1.35 -4.59; In 2: -2.59 -2.27 2.51; In 21: -3.45 2.35 -2.14; In 8: -3.26 -0.98 -4.12; In 0: -4.21 1.67 1.62", "about_this_form": ["A wider search in r²SCAN has since found a lower form at this site and charge.", "In r²SCAN this form's highest filled level lies over the conduction edge or within 0.3 eV of it, so in a larger cell the band may take its electrons."], "electrons": "one more than O²⁻, OH⁻, H⁻ and H₂ need", "spin's_spread": {"r²SCAN": 0.048, "LAK": 0.044, "HSE06": 0.037}, "atom_with_the_most_spin_in_its_sphere": {"r²SCAN": "In 20", "LAK": "In 20", "HSE06": "In 20"}, "nuclei,_which_are_any_H_and_the_atoms_with_the_most_spin_or_contact_density": [{"nucleus": "¹H of atom 167", "neighbours_(and_how_many_O_each_metal_has)": "Zn at 1.62 Å (3 O), Zn at 1.69 Å (3 O); nearest O at 2.75 and 2.84 Å", "spin_in_s,_p_and_d": {"r²SCAN": "0.025 0.001 0.000", "LAK": "0.026 0.001 0.000", "HSE06": "0.023 0.000 0.000"}, "isotropic_coupling_MHz": {"r²SCAN": 101, "LAK": 102, "HSE06": 90}, "principal_values_MHz": {"r²SCAN": [99, 99, 105], "LAK": [100, 100, 107], "HSE06": [87, 88, 95]}}, {"nucleus": "¹¹⁵In of atom 20", "neighbours": "O at 2.04, 2.17, 2.28, 2.45 and 2.47 Å; nearest metal Zn at 2.80 Å", "from_the_defect_Å": 2.12, "in_the_perfect_film": "O at 2.05, 2.11, 2.14, 2.19 and 2.22 Å; nearest metal In at 3.17 Å", "moved_from_there_Å": 2.08, "spin_in_s,_p_and_d": {"r²SCAN": "0.125 0.058 0.005", "LAK": "0.135 0.067 0.002", "HSE06": "0.155 0.061 0.007"}, "isotropic_coupling_MHz": {"r²SCAN": 3997, "LAK": 4105, "HSE06": 4472}, "principal_values_MHz": {"r²SCAN": [3934, 3940, 4118], "LAK": [4032, 4039, 4245], "HSE06": [4400, 4408, 4609]}}, {"nucleus": "¹⁷O of atom 138", "neighbours_(and_how_many_O_each_metal_has)": "In at 2.15 Å (6 O), In at 2.22 Å (6 O), Zn at 2.26 Å (3 O), In at 2.45 Å (5 O), In at 2.46 Å (6 O)", "from_the_defect_Å": 2.69, "in_the_perfect_film": "Zn at 2.10 Å (4 O), In at 2.12 Å (6 O), In at 2.14 Å (5 O), In at 2.18 Å (6 O)", "moved_from_there_Å": 0.38, "spin_in_s,_p_and_d": {"r²SCAN": "0.015 0.078 0.000", "LAK": "0.015 0.082 0.000", "HSE06": "0.017 0.084 0.000"}, "isotropic_coupling_MHz": {"r²SCAN": -144, "LAK": -143, "HSE06": -155}, "principal_values_MHz": {"r²SCAN": [-128, -129, -174], "LAK": [-129, -129, -172], "HSE06": [-137, -138, -190]}}, {"nucleus": "¹⁷O of atom 141", "neighbours_(and_how_many_O_each_metal_has)": "In at 2.04 Å (5 O), In at 2.10 Å (5 O), In at 2.15 Å (6 O)", "from_the_defect_Å": 3.01, "in_the_perfect_film": "In at 2.05 Å (5 O), In at 2.07 Å (5 O), In at 2.11 Å (6 O)", "moved_from_there_Å": 0.24, "spin_in_s,_p_and_d": {"r²SCAN": "0.006 0.069 0.000", "LAK": "0.006 0.074 0.000", "HSE06": "0.007 0.072 0.000"}, "isotropic_coupling_MHz": {"r²SCAN": -53.7, "LAK": -56.9, "HSE06": -55.1}, "principal_values_MHz": {"r²SCAN": [-40.1, -40.5, -80.5], "LAK": [-43.9, -44.0, -82.7], "HSE06": [-40.4, -40.9, -83.9]}}, {"nucleus": "⁶⁷Zn of atom 62", "neighbours": "O at 1.94, 2.15 and 2.26 Å; H at 1.62 Å; nearest metal Zn at 2.80 Å", "from_the_defect_Å": 1.34, "in_the_perfect_film": "O at 1.84, 1.94, 2.10 and 2.12 Å; nearest metal In at 2.85 Å", "moved_from_there_Å": 1.26, "spin_in_s,_p_and_d": {"r²SCAN": "0.015 0.027 0.014", "LAK": "0.016 0.030 0.014", "HSE06": "0.018 0.030 0.013"}, "isotropic_coupling_MHz": {"r²SCAN": 69.8, "LAK": 70.4, "HSE06": 76.7}, "principal_values_MHz": {"r²SCAN": [61.9, 66.1, 81.2], "LAK": [61.9, 65.9, 83.5], "HSE06": [68.6, 72.5, 88.9]}}, {"nucleus": "¹¹⁵In of atom 8", "neighbours": "O at 2.09, 2.15, 2.16, 2.21, 2.24 and 2.42 Å; nearest metal Ga at 3.06 Å", "from_the_defect_Å": 4.04, "in_the_perfect_film": "O at 2.08, 2.12, 2.16, 2.27, 2.34 and 2.35 Å; nearest metal Ga at 3.04 Å", "moved_from_there_Å": 0.28, "spin_in_s,_p_and_d": {"r²SCAN": "0.006 0.001 0.000", "LAK": "0.005 0.001 0.000", "HSE06": "0.006 0.001 0.000"}, "isotropic_coupling_MHz": {"r²SCAN": 203, "LAK": 156, "HSE06": 169}, "principal_values_MHz": {"r²SCAN": [200, 200, 208], "LAK": [154, 155, 161], "HSE06": [166, 166, 174]}}, {"nucleus": "¹¹⁵In of atom 0", "neighbours": "O at 2.02, 2.07, 2.08 and 2.10 Å; nearest metal Zn at 3.20 Å", "from_the_defect_Å": 4.49, "in_the_perfect_film": "O at 2.05, 2.06, 2.08 and 2.11 Å; nearest metal Zn at 3.25 Å", "moved_from_there_Å": 0.15, "spin_in_s,_p_and_d": {"r²SCAN": "0.005 0.001 0.000", "LAK": "0.004 0.001 0.000", "HSE06": "0.004 0.001 0.000"}, "isotropic_coupling_MHz": {"r²SCAN": 152, "LAK": 116, "HSE06": 126}, "principal_values_MHz": {"r²SCAN": [150, 151, 155], "LAK": [114, 115, 119], "HSE06": [124, 124, 129]}}], "ESR_pattern's_standard_deviation_mT": {"whole": {"r²SCAN": 412.0, "LAK": 422.3, "HSE06": 460.0}, "without_the_nucleus_that_adds_most": {"r²SCAN": 38.4, "LAK": 29.0, "HSE06": 31.1}}, "run_times": ["r²SCAN single point with spin, and hyperfine couplings, in VASP (168 atoms): 1,463 s on 16 vCPUs (AMD EPYC).", "LAK single point with spin, and hyperfine couplings, in VASP (168 atoms): 2,957 s on 16 vCPUs (AMD EPYC).", "HSE06 single point with spin, and hyperfine couplings, in VASP (168 atoms): 4,786 s on 32 vCPUs (Intel Xeon)."]}